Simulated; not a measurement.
{"formula": "MnPSe3", "space_group": "R-3", "property": "the band gap in LAK, TASK, mTASK or HLE17, semilocal stand-ins for a hybrid", "method": {"name": "a meta-GGA made for gaps, starting from the crystal as relaxed in r²SCAN+rVV10", "program": "VASP 6.6.1", "settings": {"functional": "mTASK"}, "run_in": "mTASK", "in_general": "Each meta-GGA is self-consistent on the ground state's structure and magnetic order, without spin–orbit coupling. Against measured gaps, our mean signed errors for s–p semiconductors and for insulators over 4.5 eV were: TASK +0.1 and −0.5 eV, mTASK +0.4 and +0.5, LAK −0.2 and −2.4, HLE17 −0.3 and −1.7, and r²SCAN −0.6 and −2.5. All were low for oxides with empty d shells, and TASK averaged −0.7 in oxides and fluorides. VASP gives the levels, and our own scripts find the band edges. Any check in GPAW calls Libxc through a wrapper of our own for LAK and HLE17, and makes some of its PAW files afresh."}, "values": {"band_gap_in_mTASK_in_eV": 2.51, "excess_of_the_least_direct_gap_over_the_band_gap_in_mTASK_in_eV": 0}, "structure": {"cell": {"a": 6.354, "c": 20.072}, "sites": [["Mn", "6c", 0, 0, 0.1675], ["P", "6c", 0, 0, 0.4446], ["Se", "18f", -0.0009, 0.3351, 0.2512]], "relaxed_in": "r²SCAN+rVV10", "starting_structure": "a calculated one from the Materials Project"}, "notes_on_the_results": {"notes": ["Band gap in mTASK, by VASP, on the structure and in the magnetic order that r²SCAN+rVV10 gave: 2.51 eV, direct, at a point near k = (0.67, −0.33, 0.43). Here k is in the reciprocal axes of the conventional cell.", "Band gap in r²SCAN+rVV10 itself, by our DFT code in the ground state: 1.58 eV, indirect, from a point near k = (0.31, −0.16, 0.21) to a point near k = (0.33, 0.33, 0.1).", "Moments within atomic spheres in mTASK: Mn 4.60 μB (r²SCAN+rVV10 has 4.38)."]}, "run_times": {"this_calculation": ["VASP, mTASK ground state and band-edge search, including its r²SCAN start (10 atoms, 50 k-points, spin-polarised): 27 min on 16 vCPUs (Intel Xeon)."]}}